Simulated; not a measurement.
{"formula": "Sr4RhNbO8", "space_group": "Cmmm", "property": "refractive index and optical absorption", "method": {"name": "r²SCAN by independent particles, moved to HSE06's gap, without excitons, local fields, phonons or spin–orbit coupling", "program": "dft", "known_error": "In our tests on 54 crystals with direct gaps over 1.2 eV, it missed the refractive index measured below the gap by 3% on average, while Abbe numbers were about a quarter too high, and absorption near the edge was often only half the measured."}, "notes": ["If this gap lies between the filled and the empty d levels of Rh, excitations within that shell can absorb light far below it.", "The onsets share the error of HSE06's gap. In our tests on 13 compounds of Ru, Rh or Os without moments, to which it gave under 2.3 eV, HSE06's gap was always wider than the measured one, by 0.35 eV on average.", "Coordinates of k are in the reciprocal axes of the conventional cell.", "The remaining notes are on the crystal's structure and ground state.", "In our tests on compounds of Rh, Ir, Pd, Pt or Au with oxygen or a halogen, the gap in r²SCAN was typically 30 to 50% narrower than HSE06's, which may itself be too wide."], "values": {"refractive_index_at_long_wavelengths": 2.1, "electronic_permittivity": 4.42, "refractive_index_at_589_nm": 2.17, "refractive_index_at_589_nm_by_polarisation": {"along a": 2.19, "along b": 2.12, "along c": 2.19}, "birefringence_at_long_wavelengths": 0.051, "birefringence_at_589_nm": 0.07, "abbe_number": 23, "onset_of_direct_absorption_at_1_per_μm_eV": 4.15, "onset_above_band_gap_eV": 0.89, "onset_of_direct_absorption_at_10_per_μm_eV": 4.29, "direct_absorption_at_589_nm_per_μm": 0, "efficiency_of_an_ideal_solar_cell_0.5_μm_thick_by_direct_absorption_percent": 0.0}, "structure": {"cell": {"a": 5.567, "b": 12.711, "c": 5.559}, "sites": [["Sr", "4i", 0, 0.3524, 0], ["Sr", "4j", 0, 0.1453, 0.5], ["Rh", "2a", 0, 0, 0], ["Nb", "2c", 0.5, 0, 0.5], ["O", "4i", 0, 0.1641, 0], ["O", "4j", 0, 0.3395, 0.5], ["O", "8o", 0.2527, 0, 0.2535]], "relaxed_in": "r²SCAN", "starting_structure": "a guess, made by putting other elements into another crystal's structure, and relaxing or resizing it with learned potentials"}, "ground_state": {"method": "r²SCAN", "program": "dft", "energy_above_hull_meV_per_atom": 0, "magnetic_order": "none"}, "notes_on_the_results": {"notes": ["Every transition is moved up by 1.46 eV, which makes the least direct gap 3.30 eV, as in HSE06. The band gap in HSE06 is 3.26 eV, and without phonons nothing is absorbed between the two.", "The transition across r²SCAN's least direct gap, at the zone-boundary point k = (0, 1, 0), is forbidden or nearly so: its Kane energy 2|p|²/m is under 0.01 eV. The first transition at that point whose mean Kane energy is 1 eV or more lies 2.83 eV higher.", "Direct absorption that is under 1 per μm, but can still matter in a thick piece, begins at the least direct gap of 3.30 eV.", "Some polarisation reaches 1 per μm at 4.13 eV, and at 4.23 eV all of them do, a spread of 0.10 eV. By axis, it is first reached at 4.13 eV along a, 4.23 eV along b and 4.15 eV along c.", "Up to 10 eV, the mean ε₂, smoothed, has peaks of 3.6 at 4.4 eV, 6.7 at 6.1 eV and 5.2 at 7.3 eV."]}, "run_times": {"this_property": ["HSE06 single point with band energies (14 atoms, 48 k-points, bands at 4 k-points): 19 s on 16 vCPUs (AMD EPYC).", "r²SCAN single point with independent-particle optics, 2 runs (14 atoms, 96 k-points): 22 s (1 k-point for the optics, 51 empty bands) and 5.2 min (73 empty bands) on 4 vCPUs (AMD EPYC).", "Together these used 27 vCPU-minutes."]}}